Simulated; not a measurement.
{"formula": "CsPdI2Br6", "space_group": "C2", "property": "relaxed structure and formation energy", "method": {"name": "r²SCAN+rVV10", "program": "dft"}, "notes": ["DFT took every step of the relaxation. No distortion of lower symmetry was looked for, except any that an order of spins or orbitals brings, so the crystal may be unstable against one.", "The values with spin–orbit coupling rest on a further run, with no atom moved and the spins started along c. All the others leave it out.", "The hull is built from a list of measured and predicted phases of these elements, in the same method. Most of those were relaxed by a learned potential and then loosely by DFT, which in a few left the potential's cell as it was.", "In our tests the cohesive energies of 22 transition metals missed by 0.4 eV per atom on average, and a compound carries its elements' errors in proportion.", "A label such as Br1 counts that element's sites, in the structure's order.", "The formation energy is relative to bcc Cs, fcc Pd (ferromagnetic in r²SCAN+rVV10, unlike the real metal; the moments lower that metal by about 10 meV per Pd atom), solid I₂ and solid Br₂.", "Our list of phases has no other structure of this formula, so none was compared.", "Its gap is called direct or indirect in the zone of the magnetic cell, which is twice as large as the crystal's primitive cell and folds its bands.", "Without a U, the gap in r²SCAN+rVV10 of a compound with moments on an open d shell can be several times too narrow.", "r²SCAN+rVV10 can choose the wrong magnetic order, or give one to a crystal that really has none."], "caution": "Some of these results are doubtful; see the notes after them.", "structure": {"cell": {"a": 11.67, "b": 11.123, "c": 8.231, "beta": 129.95}, "sites": [["Cs", "2a", 0, 0, 0], ["Pd", "2b", 0, 0.5286, 0.5], ["I", "4c", 0.2329, 0.8706, 0.6708], ["Br", "4c", 0.1425, 0.3684, 0.7621], ["Br", "4c", 0.1544, 0.6799, 0.7981], ["Br", "4c", 0.1986, 0.5666, 0.4312]], "relaxed_in": "r²SCAN+rVV10", "before_relaxation": {"source": "a calculated one from the Alexandria database", "space_group": "P1", "cell": {"a": 8.293, "b": 8.331, "c": 8.613, "alpha": 116.23, "beta": 92.81, "gamma": 112.11}, "sites": [["Cs", "1a", 0, 0, 0], ["Pd", "1a", 0.5693, 0.2993, 0.8309], ["I", "1a", 0.4763, 0.4823, 0.4184], ["I", "1a", 0.9895, 0.1221, 0.5867], ["Br", "1a", 0.2644, 0.0175, 0.6207], ["Br", "1a", 0.4055, 0.4546, 0.0991], ["Br", "1a", 0.5326, 0.5576, 0.7701], ["Br", "1a", 0.5871, 0.0582, 0.9181], ["Br", "1a", 0.7009, 0.1796, 0.5325], ["Br", "1a", 0.8745, 0.548, 0.0325]]}}, "values": {"formation_energy_eV_per_atom": -0.526, "energy_above_hull_meV_per_atom": 104, "cohesive_energy_eV_per_atom": 2.23, "band_gap_eV": 0.52, "gap_is_direct": false, "least_direct_gap_eV": 0.59, "density_g_per_cm3": 3.94, "volume_Å3_per_atom": 40.95, "magnetic_order": "antiferromagnetic", "kind_of_order_is_decided_in_this_method": true, "net_moment_μB_per_formula_unit": 0.0, "formation_energy_with_spin_orbit_eV_per_atom": -0.527, "band_gap_with_spin_orbit_eV": 0.46, "dimensions_of_bonding": 3, "is_polar": true, "nearest_neighbours_Å": {"Pd–Br": 2.45, "I–Br": 2.64, "Cs–Br": 3.59}, "neighbours": {"Cs": "6 Br (2 at 3.59, 2 at 3.70 and 2 at 3.80 Å), 2 Pd at 4.50 Å and 2 I at 4.55 Å [2 more I at 4.82 Å]", "Pd": "6 Br (2 at 2.45, 2 at 2.53 and 2 at 2.75 Å) [PdBr₆ octahedron, uneven bonds, angles 82 to 97°]", "I": "2 Br at 2.64 and 2.77 Å (174° apart) and 1 Cs at 4.55 Å", "Br1": "1 Pd at 2.45 Å and 1 Cs at 3.59 Å", "Br2": "1 Pd at 2.53 Å, 1 I at 2.77 Å (Pd–Br–I 110°) and 1 Cs at 3.80 Å", "Br3": "1 I at 2.64 Å, 1 Pd at 2.75 Å (I–Br–Pd 114°) and 1 Cs at 3.70 Å"}, "lowest_mixture_of_other_formulas": [{"formula": "Cs2PdBr6", "space_group": "Fm-3m", "share_of_atoms": 0.45, "formation_energy_eV_per_atom": -1.194, "structure_is_from": "the Materials Project"}, {"formula": "IBr", "space_group": "Cmcm", "share_of_atoms": 0.25, "formation_energy_eV_per_atom": -0.07, "structure_is_from": "the Materials Project"}, {"formula": "PdBr3", "space_group": "C2/c", "share_of_atoms": 0.2, "formation_energy_eV_per_atom": -0.351, "structure_is_by_analogy": true}, {"formula": "I3Br", "space_group": "Pmmn", "share_of_atoms": 0.1, "formation_energy_eV_per_atom": -0.052, "structure_is_by_analogy": true}], "energy_above_that_mixture_meV_per_atom": 104, "lower_form_from_a_second_start": {"space_group": "P1", "cell": {"a": 7.27, "b": 7.502, "c": 8.303, "alpha": 66.27, "beta": 66.1, "gamma": 71.49}, "sites": [["Cs", "1a", 0, 0, 0], ["Pd", "1a", 0.3609, 0.5672, 0.6387], ["I", "1a", 0.438, 0.3201, 0.192], ["I", "1a", 0.9048, 0.1798, 0.4235], ["Br", "1a", 0.0303, 0.5596, 0.8933], ["Br", "1a", 0.1666, 0.8436, 0.397], ["Br", "1a", 0.2682, 0.3309, 0.5546], ["Br", "1a", 0.4617, 0.7994, 0.7133], ["Br", "1a", 0.5412, 0.2494, 0.8741], ["Br", "1a", 0.693, 0.5685, 0.3786]]}}, "notes_on_the_results": {"notes": ["The crystal's relaxation began in space group P1 with 10 atoms in the primitive cell, and ended within 0.03 Å of the higher symmetry of space group C2.", "Started from a learned potential's guess instead, DFT relaxes the crystal into another form, with space group P1 and 37.25 Å³ per atom, which is 7 meV per atom lower, and which the energy above the hull doesn't count. That form is antiferromagnetic, with moments of up to 0.46 μB within atomic spheres.", "Neighbours in that form: Cs has 8 Br at 3.52 to 4.45 Å and 2 I at 3.99 and 4.07 Å [1 more I at 4.70 Å]. Pd has 6 Br at 2.45 to 2.75 Å [PdBr₆ octahedron, uneven bonds, angles 83 to 97°]. I1 and I2 have 2 Br at 2.66 to 2.78 Å (166 to 167° apart) and 1 Cs at 3.99 to 4.07 Å. Br1 has 1 Pd at 2.47 Å and 2 Cs at 3.67 and 3.99 Å. Br2, Br3 and Br6 have 1 I at 2.66 to 2.78 Å, 1 Pd at 2.49 to 2.72 Å (I–Br–Pd 108 to 130°) and 1 Cs at 3.60 to 4.01 Å. Br4 has 1 Pd at 2.45 Å and 1 Cs at 3.52 Å. Br5 has 1 I at 2.66 Å, 1 Pd at 2.75 Å (I–Br–Pd 109°) and 2 Cs at 3.61 and 4.45 Å.", "The other values and the later notes are of the crystal, and not of that form.", "The spins lie 8.0 Å or more apart and hardly couple, so they would be paramagnetic at all but the lowest temperatures."], "on_the_method": {"known_error": "On compounds with a large volume per atom in our tests, it missed measured formation enthalpies by 0.06 eV per atom and volumes by 1.7% on average. Its competing phases and elements may have used any of our builds. Put on one zero, their energies agreed within 0.13 meV per atom in nine of ten, but about one magnetic run in fifty ended in another state."}}, "run_times": {"relaxation_and_ground_state": ["The learned potential PET-MAD, first guess at the structure, which DFT may not use (10 atoms): 14 s on 4 vCPUs (Intel Xeon).", "r²SCAN+rVV10 single point, 35 runs (spin-polarised): from 7 s (10 atoms, 3×3×3 k-mesh, light settings) to 42 s (10 atoms, 192 k-points) on 16 vCPUs, summing to 11 min.", "r²SCAN+rVV10 single point, 2 runs (10 atoms, light settings): 11 s (3×3×3 k-mesh) and 12 s (36 k-points) on 4 vCPUs (Intel Xeon).", "r²SCAN+rVV10 relaxation, 15 runs: from 11 s (10 atoms, 3×3×3 k-mesh, spin-polarised, 2 steps) to 2.4 min (20 atoms, 75 k-points, spin-polarised, 2 steps) on 16 vCPUs (Intel Xeon), summing to 15 min.", "r²SCAN+rVV10 single point with band energies, 3 runs (20 atoms, spin-polarised): from 29 s (20 k-points, bands at 13 k-points) to 3.0 min (75 k-points, bands at 108 k-points) on 16 vCPUs (Intel Xeon), summing to 4.7 min.", "r²SCAN+rVV10+SOC single point with band energies (20 atoms, 20 k-points, bands at 13 k-points): 2.1 min on 16 vCPUs (Intel Xeon).", "Together these used 8.6 vCPU-hours."]}}